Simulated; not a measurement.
{"material": "Pd(111) on TaN-ended Ta₂N(11−21) (ε-Fe₂N structure)", "family": "metal films on ceramics with which they would react", "design": {"metal": "Pd(111)", "substrate": "Ta2N(11-21):TaN"}, "interface": "Pd(111) on TaN-ended Ta₂N(11−21) (ε-Fe₂N structure)", "metal_structure": "fcc", "model": "A clean film on a clean face, at 0 K. It is strained to a common cell with at least six of its atoms to a layer, and never to a smaller one or a multiple of that, even where the two lattices match, so it usually meets the face at many different sites. The work of adhesion is the work to part them, or twice the metal's surface energy if that is less. The contact angle follows from it by the Young–Dupré equation.", "method": "r²SCAN+rVV10 with PAW at 450 eV, in the DFT code. The learned potential PET-MAD searched for the face's reconstruction and the film's placing, and DFT relaxed the lowest that it found, with the ceramic's lower half held and the film's outer layers rigid. There is no dipole correction. Each material's crystal and surface energy, and an insulator's band edges, were calculated once beforehand, and aren't among this design's timed runs.", "check_against_measurements": {"summary": "This method failed its check. On 45 pairs that would react, changes in the work of adhesion were 1.3 J/m² from those of liquid drops, mostly read at second hand, where 0.45 was allowed and predicting none gives 0.94. Under half of the large changes had the right sign. The drops' works were divided by 0.78, for temperature. A real drop lies on the products of its reaction, while this film lies on the unreacted crystal. The angle was not scored, and the height and any barrier are unchecked.", "properties": {}}, "warnings": ["This face's ending names its highest atoms, or an ionic crystal's highest cation, which needn't make up its whole outer plane."], "work_of_adhesion_J_per_m2": 3.78, "work_to_part_J_per_m2": 4.55, "work_to_part_before_sides_relax_J_per_m2": 5.12, "work_to_part_by_PET_MAD_J_per_m2": 4.16, "given_back_as_sides_relax_J_per_m2": {"film": 0.12, "ceramic": 0.46}, "contact_angle_degrees": 0, "metal_surface_energy_J_per_m2": 1.89, "ceramic_surface_energy_mean_of_both_faces_J_per_m2": 2.89, "first_layer_above_highest_ceramic_atom_angstrom": 2.1, "first_layer_to_nearest_ceramic_atom": {"Pd–Ta": {"least_angstrom": 2.47, "mean_angstrom": 2.61, "film_atoms": 8, "film_atoms_near_the_least": 8, "near_means_within_angstrom": 0.35}, "Pd–N": {"least_angstrom": 2.57, "mean_angstrom": 3.31, "film_atoms": 8, "film_atoms_near_the_least": 2, "near_means_within_angstrom": 0.35}}, "in_the_top_angstrom_of_a_cell_of_the_bare_face": "2 N and 6 Ta", "area_angstrom2": 51.1, "film_principal_strains": [0.0146, -0.0408], "angle_as_laid_between_film_shortest_in_plane_bond_and_face_shortest_repeat_degrees": 19.3, "k_mesh": [4, 4, 1], "crystals": ["Ta₂N is indexed in P-31m, with a = 5.279 Å, c = 4.921 Å, as DFT relaxed it. It started from the Materials Project's entry mp-1079438, which PET-MAD relaxed first."], "structure_relaxed_by_PET_MAD": {"cell_angstrom": [[7.217, 0.0, 0.0], [-1.424, 7.075, 0.0], [0.0, 0.0, 28.192]], "elements": ["Ta", "Ta", "Ta", "N", "Ta", "Ta", "Ta", "N", "N", "Ta", "Ta", "Ta", "N", "Ta", "Ta", "Ta", "N", "N", "Ta", "Ta", "Ta", "N", "Ta", "Ta", "Ta", "N", "N", "Ta", "Ta", "Ta", "N", "Ta", "Ta", "Ta", "N", "N", "Pd", "Pd", "Pd", "Pd", "Pd", "Pd", "Pd", "Pd", "Pd", "Pd", "Pd", "Pd", "Pd", "Pd", "Pd", "Pd", "Pd", "Pd", "Pd", "Pd", "Pd", "Pd", "Pd", "Pd", "Pd", "Pd", "Pd", "Pd", "Pd", "Pd", "Pd", "Pd"], "positions_angstrom": [[3.717, 2.932, 13.573], [1.717, 0.49, 13.573], [5.546, 5.291, 13.642], [0.404, 5.505, 13.316], [0.648, 3.417, 13.176], [2.565, 5.708, 13.387], [6.001, 1.06, 13.37], [5.754, 3.224, 13.305], [2.159, 2.182, 12.33], [0.321, 5.642, 11.234], [5.588, 3.295, 11.192], [3.68, 0.936, 11.338], [5.791, 1.16, 11.169], [4.557, 6.125, 10.968], [0.681, 1.402, 10.938], [2.626, 3.751, 10.898], [2.203, 0.208, 9.928], [6.024, 4.914, 9.898], [5.608, 1.317, 8.951], [2.253, 6.033, 8.95], [0.323, 3.676, 8.95], [2.437, 3.913, 8.749], [2.63, 1.798, 8.577], [4.566, 4.19, 8.512], [-0.744, 6.535, 8.568], [6.233, 2.823, 5.509], [4.171, 0.513, 7.636], [2.252, 4.109, 6.603], [0.334, 1.699, 6.528], [4.216, 6.408, 6.634], [-0.888, 6.657, 6.272], [-0.627, 4.531, 6.443], [1.23, 6.898, 6.319], [4.594, 2.221, 6.433], [2.696, 5.732, 5.5], [2.428, 1.993, 6.25], [5.966, 4.994, 16.067], [10.611, 4.203, 15.797], [8.091, 3.254, 15.756], [6.202, 7.678, 15.791], [3.75, 6.792, 15.599], [8.45, 5.947, 15.83], [4.086, 9.436, 15.813], [8.78, 8.584, 15.723], [7.5, 4.689, 18.2], [4.915, 3.796, 18.206], [9.622, 2.924, 18.122], [7.803, 7.356, 18.134], [5.272, 6.493, 18.182], [9.998, 5.592, 18.135], [5.661, 9.132, 18.13], [3.115, 8.217, 18.092], [8.981, 4.353, 20.446], [6.453, 3.469, 20.446], [3.924, 2.585, 20.446], [9.349, 7.006, 20.446], [6.82, 6.122, 20.446], [4.292, 5.238, 20.446], [7.188, 8.775, 20.446], [4.66, 7.891, 20.446], [5.855, 4.943, 22.692], [10.544, 4.058, 22.692], [8.015, 3.174, 22.692], [6.223, 7.596, 22.692], [3.695, 6.711, 22.692], [8.383, 5.827, 22.692], [4.063, 9.364, 22.692], [8.751, 8.48, 22.692]]}, "structure_relaxed_by_DFT": {"cell_angstrom": [[7.217, 0.0, 0.0], [-1.424, 7.075, 0.0], [0.0, 0.0, 28.192]], "elements": ["Ta", "Ta", "Ta", "N", "Ta", "Ta", "Ta", "N", "N", "Ta", "Ta", "Ta", "N", "Ta", "Ta", "Ta", "N", "N", "Ta", "Ta", "Ta", "N", "Ta", "Ta", "Ta", "N", "N", "Ta", "Ta", "Ta", "N", "Ta", "Ta", "Ta", "N", "N", "Pd", "Pd", "Pd", "Pd", "Pd", "Pd", "Pd", "Pd", "Pd", "Pd", "Pd", "Pd", "Pd", "Pd", "Pd", "Pd", "Pd", "Pd", "Pd", "Pd", "Pd", "Pd", "Pd", "Pd", "Pd", "Pd", "Pd", "Pd", "Pd", "Pd", "Pd", "Pd"], "positions_angstrom": [[3.676, 2.904, 13.574], [1.66, 0.491, 13.553], [5.513, 5.275, 13.638], [0.376, 5.503, 13.323], [0.637, 3.442, 13.126], [2.542, 5.726, 13.386], [5.985, 1.055, 13.358], [5.739, 3.207, 13.31], [2.141, 2.169, 12.296], [0.323, 5.649, 11.217], [5.563, 3.31, 11.187], [3.678, 0.929, 11.321], [5.782, 1.177, 11.175], [4.546, 6.117, 10.948], [0.661, 1.395, 10.925], [2.654, 3.752, 10.888], [2.185, 0.215, 9.926], [6.043, 4.935, 9.892], [5.608, 1.317, 8.951], [2.253, 6.033, 8.95], [0.323, 3.676, 8.95], [2.437, 3.913, 8.749], [2.63, 1.798, 8.577], [4.566, 4.19, 8.512], [-0.744, 6.535, 8.568], [6.233, 2.823, 5.509], [4.171, 0.513, 7.636], [2.252, 4.109, 6.603], [0.334, 1.699, 6.528], [4.216, 6.408, 6.634], [-0.888, 6.657, 6.272], [-0.627, 4.531, 6.443], [1.23, 6.898, 6.319], [4.594, 2.221, 6.433], [2.696, 5.732, 5.5], [2.428, 1.993, 6.25], [5.98, 5.001, 16.045], [10.643, 4.202, 15.744], [8.13, 3.235, 15.657], [6.212, 7.671, 15.758], [3.77, 6.784, 15.532], [8.468, 5.927, 15.78], [4.109, 9.44, 15.731], [8.791, 8.564, 15.676], [7.53, 4.676, 18.13], [4.931, 3.784, 18.142], [9.64, 2.918, 18.044], [7.813, 7.35, 18.068], [5.279, 6.488, 18.126], [10.009, 5.59, 18.068], [5.671, 9.13, 18.054], [3.134, 8.213, 18.002], [8.989, 4.344, 20.366], [6.46, 3.46, 20.366], [3.932, 2.575, 20.366], [9.356, 6.997, 20.366], [6.828, 6.113, 20.366], [4.3, 5.228, 20.366], [7.196, 8.766, 20.366], [4.668, 7.881, 20.366], [5.863, 4.934, 22.613], [10.551, 4.049, 22.613], [8.023, 3.165, 22.613], [6.231, 7.587, 22.613], [3.703, 6.702, 22.613], [8.391, 5.818, 22.613], [4.07, 9.355, 22.613], [8.759, 8.471, 22.613]]}, "work_of_adhesion_is_capped": "The calculated work to part is larger than the metal's own work of cohesion, so the work of adhesion is the latter. The work to part is the interface's, and a margin of under about 0.1 J/m² doesn't settle which would break first.", "notes_on_the_results": {"warnings": ["By PET-MAD's energies of known phases, these two would react, by 0.24 eV an atom. This is their contact before any new phase has grown."]}, "run_times": ["search of a film's placings with PET-MAD (68 atoms): 54 s on 16 vCPUs (AMD EPYC).", "r²SCAN+rVV10 relaxation of a slab, 5 runs (32 to 68 atoms): 53 to 475 s each on 16 vCPUs (Intel Xeon)."]}